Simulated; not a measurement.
{"formula": "Mn3O4", "space_group": "I4_1/amd", "property": "how the gap and the moments change with volume and pressure", "method": {"name": "a calculation under pressure, starting from the crystal as relaxed in r²SCAN+D4", "program": "our DFT code", "run_in": "r²SCAN+D4", "as_run": ["Our DFT code calculated the response to pressure, in r²SCAN+D4."], "in_general": "The crystal is held at 2% less and more volume, or 1% if its gap is narrow, with its shape and atoms relaxed, in the ground state's own method and magnetic order. The gap is that method's own, and not a hybrid's. No slope counts where the two sides differ widely, as when another band edge or spin state takes over. Our DFT code or VASP gives each cell's forces, stress, moments and levels. Our DFT code relaxes the atoms, and our own scripts do so for VASP, whose stress they correct for its cutoff. They also choose the cells and take differences."}, "notes": ["Our DFT code calculated the response to pressure, in r²SCAN+D4."], "values": {"gap's_slope_with_the_logarithm_of_the_volume_in_eV": null, "gap's_slope_with_pressure_in_meV_per_GPa": null, "least_direct_gap's_slope_with_the_logarithm_of_the_volume_in_eV": null, "growth_of_the_moments_for_1%_more_volume_in_%": null, "bulk_modulus_under_hydrostatic_pressure_in_GPa": null}, "structure": {"origin_choice": 2, "cell": {"a": 5.735, "c": 9.442}, "sites": [["Mn", "4a", 0, 0.75, 0.125], ["Mn", "8d", 0, 0, 0.5], ["O", "16h", 0, 0.0267, 0.2566]], "relaxed_in": "r²SCAN+D4", "starting_structure": "a measured one from the Crystallography Open Database"}, "notes_on_the_results": {"notes": ["Under pressure: the energy jumps in a strained cell, as it does where the electrons end in another state, so no slope is given."]}, "run_times": {"this_calculation": ["Our DFT code, r²SCAN+D4 relaxation in a fixed cell, 6 runs (14 atoms, 245 k-points, spin-polarised): from 96 s (3 steps) to 5.5 min (6 steps) on 16 vCPUs, summing to 22 min."]}}